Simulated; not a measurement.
{"formula": "C15H12N4OS", "space_group": "P-1", "property": "relaxed structure and formation energy", "method": {"name": "r²SCAN+rVV10", "program": "dft", "known_error": "On molecular and organic crystals with hydrogen in our tests, none with a Hubbard U, it put 14 formation energies 0.1 eV per atom below their measured enthalpies, and made volumes 5% too small, on average. Its competing phases and elements may have used any of our builds. Put on one zero, their energies agreed within 0.13 meV per atom in nine of ten, but about one magnetic run in fifty ended in another state."}, "notes": ["The hull is built from a list of measured and predicted phases of these elements, in the same method. Most of those were relaxed by a learned potential and then loosely by DFT, which in a few left the potential's cell as it was.", "The formation energy leaves out zero-point energy, which matters with so much hydrogen, and in our tests those of compounds rich in N–H bonds lay 0.06 to 0.19 eV per atom below their measured enthalpies.", "The cohesive energy is relative to free atoms, and not to free molecules.", "An organic compound can lie far above the hull and still keep, since its bonds change only over high barriers.", "The groups are judged by their atoms' distances, and leave out bonds to metals.", "A label such as C1 counts that element's sites, in the structure's order.", "The formation energy is relative to graphite, H₂ molecules, O₂ molecules, N₂ molecules and orthorhombic S₈.", "Our list of phases has no other structure of this formula, so none was compared.", "In a crystal of molecules, the gap in r²SCAN+rVV10 was typically 35 to 45% narrower than by G₀W₀ in our tests."], "values": {"formation_energy_eV_per_atom": -0.042, "energy_above_hull_meV_per_atom": 222, "cohesive_energy_eV_per_atom": 5.16, "band_gap_eV": 2.85, "gap_is_direct": false, "least_direct_gap_eV": 2.87, "density_g_per_cm3": 1.59, "volume_Å3_per_atom": 9.36, "magnetic_order": "none", "covalent_groups_of_non_metals_per_formula_unit": {"C15H12N4OS": 1}, "dimensions_of_bonding": 0, "is_polar": false, "nearest_neighbours_Å": {"H–N": 1.02, "C–H": 1.08, "C–N": 1.27, "C–O": 1.37, "C–C": 1.38, "C–S": 1.74}, "neighbours": {"C1": "2 N at 1.27 and 1.40 Å (124° apart) and 1 S at 1.77 Å", "C2": "2 C at 1.38 and 1.40 Å (122° apart) and 1 S at 1.74 Å", "C3, C7, C9, C12, C13, C14 and C15": "1 H at 1.08 Å and 2 C at 1.38 to 1.41 Å (C–C–C 116 to 122°)", "C4": "3 N (1 at 1.31, 1 at 1.36 and 1 at 1.40 Å)", "C5, C8 and C11": "2 C at 1.39 to 1.41 Å and 1 N at 1.37 to 1.40 Å", "C6": "3 H at 1.09 Å and 1 O at 1.42 Å", "C10": "1 O at 1.37 Å and 2 C at 1.39 and 1.41 Å", "H1, H3, H5, H6, H7, H8, H9, H10, H11 and H12": "1 C at 1.08 to 1.09 Å", "H2": "1 N at 1.02 Å, facing 1 N at 2.53 Å (N–H···N 137°)", "H4": "1 N at 1.02 Å, facing 1 N at 1.88 Å (N–H···N 126°)", "O": "2 C at 1.37 and 1.42 Å (116° apart)", "N1": "1 H at 1.02 Å and 1 C at 1.27 Å", "N2": "3 C at 1.40 Å", "N3": "1 H at 1.02 Å and 2 C at 1.36 and 1.37 Å (C–N–C 106°)", "N4": "2 C at 1.31 and 1.38 Å (104° apart)", "S": "2 C at 1.74 and 1.77 Å (92° apart)"}, "lowest_mixture_of_other_formulas": [{"formula": "C", "share_of_atoms": 0.424}, {"formula": "(NH4)2S", "space_group": "Fm-3m", "share_of_atoms": 0.333, "formation_energy_eV_per_atom": -0.377, "structure_is_from": "OQMD"}, {"formula": "NH4CH2O2N", "space_group": "Ibam", "share_of_atoms": 0.167, "formation_energy_eV_per_atom": -0.731, "structure_is_from": "the Materials Project"}, {"formula": "C3H6N6", "space_group": "P2_1/c", "share_of_atoms": 0.076, "formation_energy_eV_per_atom": -0.23}], "energy_above_that_mixture_meV_per_atom": 222}, "structure": {"cell": {"a": 7.039, "b": 7.278, "c": 13.865, "alpha": 75.19, "beta": 78.63, "gamma": 64.75}, "sites": [["C", "2i", 0.1666, 0.2651, 0.177], ["C", "2i", 0.2016, 0.0125, 0.342], ["C", "2i", 0.2203, 0.8991, 0.439], ["C", "2i", 0.2407, 0.0077, 0.0754], ["C", "2i", 0.2431, 0.9184, 0.2593], ["C", "2i", 0.2473, 0.2224, 0.6021], ["C", "2i", 0.2476, 0.1215, 0.809], ["C", "2i", 0.2507, 0.0512, 0.9123], ["C", "2i", 0.2816, 0.6863, 0.454], ["C", "2i", 0.2815, 0.9741, 0.7531], ["C", "2i", 0.2855, 0.8453, 0.9596], ["C", "2i", 0.3094, 0.7043, 0.2747], ["C", "2i", 0.3157, 0.7677, 0.7991], ["C", "2i", 0.3197, 0.7008, 0.9017], ["C", "2i", 0.3291, 0.5908, 0.3723], ["H", "2i", 0.085, 0.325, 0.6222], ["H", "2i", 0.126, 0.5491, 0.1223], ["H", "2i", 0.1898, 0.9731, 0.5021], ["H", "2i", 0.1855, 0.3032, 0.9894], ["H", "2i", 0.2233, 0.2803, 0.775], ["H", "2i", 0.2717, 0.2231, 0.5219], ["H", "2i", 0.2977, 0.596, 0.5295], ["H", "2i", 0.3387, 0.6624, 0.7509], ["H", "2i", 0.3454, 0.6302, 0.2113], ["H", "2i", 0.3501, 0.5409, 0.9364], ["H", "2i", 0.3578, 0.2748, 0.6202], ["H", "2i", 0.3838, 0.4239, 0.3837], ["O", "2i", 0.2874, 0.0146, 0.6511], ["N", "2i", 0.1476, 0.4152, 0.1029], ["N", "2i", 0.2169, 0.0613, 0.168], ["N", "2i", 0.2242, 0.1513, 0.9886], ["N", "2i", 0.2779, 0.8223, 0.0623], ["S", "2i", 0.1323, 0.2776, 0.3052]], "relaxed_in": "r²SCAN+rVV10", "before_relaxation": {"source": "a measured one from the Crystallography Open Database", "space_group": "P-1", "cell": {"a": 7.325, "b": 7.424, "c": 13.959, "alpha": 75.15, "beta": 78.67, "gamma": 63.98}, "sites": [["C", "2i", 0.1728, 0.2594, 0.175], ["C", "2i", 0.2046, 0.0107, 0.3387], ["C", "2i", 0.221, 0.899, 0.4348], ["C", "2i", 0.2418, 0.0065, 0.0733], ["C", "2i", 0.244, 0.9177, 0.257], ["C", "2i", 0.2476, 0.2219, 0.6019], ["C", "2i", 0.2502, 0.1199, 0.8088], ["C", "2i", 0.252, 0.0496, 0.9114], ["C", "2i", 0.279, 0.6914, 0.4498], ["C", "2i", 0.2789, 0.9779, 0.7534], ["C", "2i", 0.2822, 0.8501, 0.9576], ["C", "2i", 0.3058, 0.7081, 0.2723], ["C", "2i", 0.3087, 0.7762, 0.7984], ["C", "2i", 0.3116, 0.7098, 0.8998], ["C", "2i", 0.3231, 0.5972, 0.3694], ["H", "2i", 0.1, 0.328, 0.6217], ["H", "2i", 0.135, 0.516, 0.1206], ["H", "2i", 0.198, 0.96, 0.49], ["H", "2i", 0.2, 0.268, 0.9865], ["H", "2i", 0.232, 0.256, 0.7777], ["H", "2i", 0.266, 0.214, 0.535], ["H", "2i", 0.29, 0.617, 0.5135], ["H", "2i", 0.329, 0.686, 0.7562], ["H", "2i", 0.337, 0.642, 0.2197], ["H", "2i", 0.339, 0.573, 0.9323], ["H", "2i", 0.349, 0.262, 0.6176], ["H", "2i", 0.365, 0.453, 0.3806], ["O", "2i", 0.2836, 0.0186, 0.6513], ["N", "2i", 0.1556, 0.4062, 0.1016], ["N", "2i", 0.2203, 0.0593, 0.1657], ["N", "2i", 0.2278, 0.1473, 0.9876], ["N", "2i", 0.2746, 0.8256, 0.0609], ["S", "2i", 0.1401, 0.2715, 0.3018]]}}, "measured": ["Measured at an unlisted temperature: a = 7.325 Å, b = 7.424 Å, c = 13.959 Å, α = 75.15°, β = 78.67° and γ = 63.98° (Song et al., Acta Crystallographica C, 1996; COD 2004676). The relaxed volume is 5.8% smaller. In the measured cell, the relaxed fractional coordinates put every atom but H within 0.08 Å of its measured place, and every H within 0.25 Å. A measured place of H is often rough, above all where it was found with X-rays, which hardly see H and put it too near the atom that it is bonded to."], "notes_on_the_results": {"notes": ["DFT reaches this structure both by itself and after a learned potential has taken the relaxation's first steps. No distortion of lower symmetry was looked for, except any that an order of spins or orbitals brings, so the crystal may be unstable against one.", "Its volume ends 6% smaller than in the measured structure from which it began. The calculation leaves out thermal and zero-point expansion.", "The strongest bonds, judged by their lengths, form separate C₁₅H₁₂ON₄S groups, and the shortest contact between those is H–H at 2.22 Å. Between atoms other than H it is C–C at 3.15 Å.", "No moments survive from a start with parallel spins.", "The band gap is indirect, from the zone-boundary point k = (0, 0, 0.5) to Γ. At their nearest, the two edges' k-points lie 0.24 Å⁻¹ apart. The least direct gap lies at Γ. Here k is in the reciprocal axes of the conventional cell."]}, "run_times": {"relaxation_and_ground_state": ["The learned potential PET-MAD, first guess at the structure, which DFT may not use (66 atoms): 77 s on 4 vCPUs (AMD EPYC).", "r²SCAN+rVV10 single point, 2 runs (66 atoms, 18 k-points, spin-polarised): 10 to 14 s each on 16 vCPUs (AMD EPYC).", "r²SCAN+rVV10 relaxation, 5 runs (66 atoms): from 23 s (80 k-points, 2 steps) to 57 s (18 k-points, 14 steps) on 16 vCPUs, summing to 3.0 min.", "r²SCAN+rVV10 single point with band energies, 2 runs (66 atoms, 18 k-points): 9 s (bands at 22 k-points) and 13 s (bands at 52 k-points) on 16 vCPUs (AMD EPYC).", "Together these used 66 vCPU-minutes."]}}